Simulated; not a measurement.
{"formula": "YTiO3", "space_group": "Pnma", "property": "the elastic constants, and the bulk, shear and Young's moduli, in a hybrid", "method": {"name": "small strains in a hybrid, starting from the crystal as relaxed in PBE0", "program": "dft", "run_in": "PBE0", "as_run": ["The DFT code strained the relaxed crystal in PBE0. Its stresses aren't corrected for its coarse k-mesh, since r²SCAN may not hold this insulator's state."], "in_general": "The crystal is strained slightly along each independent direction, in the hybrid that relaxed it and its own magnetic order. Each cell's atoms are relaxed on a coarse k-mesh, and r²SCAN's change of stress on a fine one corrects for that, except in a magnetic or correlated insulator, or where a strain nearly closes r²SCAN's gap. The moduli are Hill's means at 0 K. The DFT code relaxes the crystal and each strained cell's atoms, and gives the stresses. Our own scripts combine them and fit the constants."}, "notes": ["The DFT code strained the relaxed crystal in PBE0. Its stresses aren't corrected for its coarse k-mesh, since r²SCAN may not hold this insulator's state."], "values": {"bulk_modulus_in_GPa": 191, "shear_modulus_in_GPa": 74, "Young's_modulus_in_GPa": 198}, "structure": {"cell": {"a": 5.703, "b": 7.586, "c": 5.318}, "sites": [["Y", "4c", 0.0742, 0.25, 0.4766], ["Ti", "4a", 0, 0, 0], ["O", "4c", 0.4562, 0.25, 0.6236], ["O", "8d", 0.1898, 0.5584, 0.6909]], "relaxed_in": "PBE0", "starting_structure": "a measured one from the Crystallography Open Database"}, "notes_on_the_results": {"notes": ["Elastic constants in GPa (atoms relaxed under strains of about 1%, x along a and y in the plane of a and b): C₁₁ = 313, C₁₂ = 164, C₁₃ = 163, C₂₂ = 260, C₂₃ = 109, C₃₃ = 296, C₄₄ = 66.6, C₅₅ = 74.3, C₆₆ = 93.8.", "A polycrystal, by Hill's mean: bulk modulus 191 GPa, shear modulus 74.5 GPa, Young's modulus 198 GPa, Poisson's ratio 0.33."]}, "run_times": {"this_calculation": ["PBE0 relaxation in a fixed cell for the elastic constants, 7 runs (20 atoms, 32 k-points, spin-polarised): from 2.0 min (5 steps) to 6.2 min (6 steps) on 16 vCPUs, summing to 22 min."]}}